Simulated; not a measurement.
{"formula": "Ba3Cu2O5", "space_group": "Immm", "property": "band gap", "method": {"name": "HSE06, without phonons or spin–orbit coupling", "program": "dft", "known_error": "In our tests on nine magnetic oxides of copper, HSE06's gap was always wider than the measured one, by 1.4 eV on average."}, "notes": ["Whether the gap is direct is judged in the zone of the magnetic cell, which is twice as large as the crystal's primitive cell and folds its bands.", "The remaining notes are on the crystal's structure and ground state.", "r²SCAN can choose the wrong magnetic order, or give one to a crystal that really has none."], "structure": {"cell": {"a": 3.806, "b": 4.063, "c": 21.002}, "sites": [["Ba", "2a", 0, 0, 0], ["Ba", "4i", 0, 0, 0.1845], ["Cu", "4i", 0, 0, 0.4065], ["O", "2c", 0.5, 0.5, 0], ["O", "4i", 0, 0, 0.3147], ["O", "4j", 0.5, 0, 0.095]], "relaxed_in": "r²SCAN", "starting_structure": "a calculated one, made by putting other elements into a structure from the Materials Project or the Crystallography Open Database and relaxing it with the learned potential PET-OMat"}, "values": {"band_gap_eV": 2.28, "gap_type": "indirect", "least_direct_gap_eV": 2.78, "sizes_of_the_largest_moments_within_atomic_spheres_μB": {"Cu": 0.62}}, "ground_state": {"method": "r²SCAN", "program": "dft", "energy_above_hull_meV_per_atom": 26, "band_gap_eV": 0.9, "magnetic_order": "antiferromagnetic"}, "run_times": {"this_property": ["HSE06 single point with band energies (20 atoms, 20 k-points, bands at 6 k-points, spin-polarised): 7.1 min on 16 vCPUs (AMD EPYC)."]}}